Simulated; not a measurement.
{"material": "amorphous SiO₂/largely crystalline HfO₂ with an oxide layer of 50% Bi and 50% La", "family": "dipole layers between amorphous silica and largely crystalline hafnia", "design": {"dopant": "La", "codopant": "Bi", "share": 50}, "added_cations_1e14_per_cm2": {"Bi": 3.63, "La": 3.63}, "method": "Learned potentials made this structure. NEP89 quenched the two films, and PET-MAD relaxed them, and then, with every mass set to 25 u, melted the middle of the stack at 5000 K, held it at 3200 K for 4.5 ps, cooled it to 1400 K in 9 ps and then to 100 K, and relaxed it. r²SCAN at 500 eV (PAW, Γ point, dipole correction) then relaxed it for up to 12 steps, towards 0.12 eV/Å. Atoms tagged 0 stayed where the potentials put them, and those tagged 2 moved as one body. The undoped stacks' and crystalline oxides' values were calculated beforehand in the DFT code, with the same PAW files. A threshold shift is the vacuum step of a blank, which is the same stack with a layer of HfO₂, less this stack's.", "check_against_measurements": "This method missed its check: for six elements, differences between mean shifts were 0.32 V off, where 0.25 was allowed and predicting no change gives 0.44. That supports a large change's direction, and not its size. The other quantities are unchecked. No measured shift was compared for Bi.", "limits": "There is no silicon channel, gate metal or fixed charge, and the layer was put at the interface by hand. The potentials have no explicit long-range electrostatics. PET-MAD's energies favour large dipoles more than r²SCAN's do, so it probably exaggerates differences between layers. The slab's free faces can set its gap. The melt's height is fixed by an assumed volume for each oxide, which the added thickness mostly repeats.", "note": "This is one small glass. Its step scatters from glass to glass by 0.6 to 1.2 V, depending on the layer, so only the mean of many is a prediction. A state's shares are as the DFT code divides it among the atoms, and another division would give other shares.", "zero_of_the_shifts": "The blank only adds HfO₂ to HfO₂, which should shift nothing, yet its vacuum step lies 0.26 ± 0.05 V from that of the stack with no layer, for an unknown cause. So the zero of these shifts is unsure by about that much, and those from the blank were mostly more negative than the measured ones.", "threshold_shift_of_all_cells_V": {"mean": -0.727, "standard_error": 0.077, "cells": 128, "mean_from_the_stack_with_no_layer": -0.463}, "r2SCAN": {"vacuum_step_hafnia_less_silica_eV": -1.137, "slab_gap_eV": 3.633, "highest_filled_state_shares": {"O": 0.96, "Si": 0.0, "Hf": 0.04, "Bi": 0.0, "La": 0.0}, "lowest_empty_state_shares": {"O": 0.44, "Si": 0.03, "Hf": 0.01, "Bi": 0.5, "La": 0.02}, "threshold_shift_V": -0.232, "largest_force_left_eV_per_angstrom": 0.114, "dopants": {"Bi": {"effective_coordination_number": 3.28, "oxygen_bond_angstrom": 2.159, "share_of_its_oxygens_on_Si": 0.6, "share_of_its_oxygens_on_Hf": 0.4}, "La": {"effective_coordination_number": 5.22, "oxygen_bond_angstrom": 2.414, "share_of_its_oxygens_on_Si": 0.62, "share_of_its_oxygens_on_Hf": 0.67}}, "Si_O_Si_bridges": 35, "oxygens_on_one_Si": 26, "O_O_bonds": 0}, "structure_from_the_learned_potentials": {"cell_angstrom": [10.5, 10.5, 30.0], "elements": "O O Si O O O O Si Si O O Si O O O Si O O Si Si Si O O Si O O O Si O O Si Si O O O O O Si Si O O O Si Si O O Si O O Si O O O O O O O O O Si O Si Si O O O O Si Si O O Si Hf O O O Hf Hf O O O Hf O Hf O Hf Hf O O Hf Hf O O O O Hf O O O O Hf Hf O Hf Hf O O O O O O O O O Hf Hf Hf Hf O O O O O Hf O O Hf O O O O Hf O O O Hf Hf O O O Hf O O O O O O Bi La O O Bi O La La O O Bi O O O La O Bi", "tags": "10001011101011000110110111110011001110110101000100010101111001010000100011221212111121222222212221121212211211221112122212211111111212221122122111111111111111111111", "positions_angstrom": [[9.926, 3.242, 10.171], [0.514, 7.755, 8.274], [7.578, 5.099, 6.312], [5.448, 2.96, 7.667], [9.781, 0.913, 11.472], [6.96, 9.418, 6.095], [0.954, 1.177, 14.148], [9.646, 6.394, 12.956], [2.605, 0.592, 9.717], [1.35, 4.02, 5.728], [1.818, 6.635, 18.311], [0.034, 3.964, 6.712], [1.265, 1.513, 9.744], [5.156, 4.861, 13.929], [3.249, 5.728, 5.958], [6.077, 6.374, 8.566], [7.47, 6.648, 5.739], [9.452, 6.668, 18.179], [10.198, 1.636, 10.084], [3.808, 7.034, 6.722], [6.636, 9.284, 13.533], [8.863, 5.674, 14.22], [5.039, 7.69, 5.894], [6.756, 2.8, 16.737], [2.786, 4.422, 12.876], [7.638, 8.926, 10.248], [8.53, 7.037, 11.941], [9.32, 4.664, 10.73], [6.71, 7.757, 7.999], [0.316, 5.029, 7.904], [6.671, 10.236, 9.933], [0.424, 7.134, 17.635], [4.504, 6.445, 8.097], [2.979, 3.756, 7.799], [0.265, 7.416, 13.409], [2.861, 0.302, 11.283], [9.696, 5.959, 9.802], [4.164, 3.02, 8.624], [8.278, 0.884, 12.154], [0.284, 0.83, 16.776], [4.05, 3.232, 5.476], [1.885, 6.052, 9.814], [5.555, 2.891, 6.06], [1.475, 0.928, 15.635], [9.461, 0.794, 8.906], [3.743, 1.508, 9.032], [9.966, 0.881, 7.377], [5.179, 9.718, 10.266], [0.534, 10.145, 7.064], [2.902, 4.169, 6.208], [2.411, 9.718, 8.804], [6.305, 6.581, 10.201], [6.595, 4.036, 5.548], [7.82, 4.459, 11.195], [0.008, 2.388, 7.1], [7.442, 1.894, 17.979], [2.443, 10.111, 15.585], [6.301, 8.054, 12.419], [0.424, 6.277, 16.21], [0.559, 6.25, 8.915], [9.084, 4.483, 6.147], [7.255, 7.62, 11.136], [1.488, 8.949, 7.718], [4.396, 3.898, 9.977], [8.576, 0.774, 6.567], [6.12, 1.372, 5.885], [6.996, 5.216, 7.848], [7.029, 0.372, 6.821], [3.641, 5.324, 14.037], [2.605, 8.134, 6.832], [6.599, 0.377, 8.446], [6.583, 7.89, 6.375], [3.787, 0.204, 20.353], [2.678, 9.004, 20.921], [6.398, 5.437, 24.516], [1.48, 0.189, 22.71], [6.759, 3.251, 19.644], [2.59, 8.936, 22.992], [0.343, 8.404, 19.781], [9.256, 3.688, 22.512], [6.608, 7.228, 18.816], [3.646, 3.592, 20.207], [0.668, 3.929, 14.856], [9.075, 7.066, 20.213], [3.956, 1.939, 24.481], [1.769, 3.97, 16.571], [0.004, 0.186, 24.098], [4.01, 0.19, 22.516], [9.205, 1.939, 24.472], [2.593, 1.939, 23.001], [7.84, 5.436, 22.988], [9.203, 5.442, 24.468], [6.4, 8.932, 24.517], [2.71, 1.911, 20.913], [1.147, 1.937, 24.524], [5.255, 0.184, 24.101], [4.007, 3.686, 22.517], [2.76, 10.447, 18.623], [3.368, 6.863, 13.606], [6.726, 3.685, 22.71], [2.037, 7.129, 20.27], [5.254, 7.184, 24.095], [8.791, 3.57, 19.374], [5.254, 3.685, 24.102], [7.842, 1.936, 22.994], [7.734, 5.752, 20.873], [5.007, 1.914, 19.667], [1.477, 3.687, 22.711], [5.741, 1.959, 15.868], [5.349, 4.624, 20.102], [9.254, 7.186, 22.505], [6.726, 0.186, 22.707], [10.41, 3.844, 17.366], [0.172, 5.91, 20.555], [9.049, 5.273, 16.217], [0.002, 3.687, 24.1], [9.541, 2.081, 17.988], [2.59, 5.439, 22.995], [1.146, 5.44, 24.518], [9.258, 0.191, 22.51], [7.968, 10.013, 12.965], [4.004, 7.184, 22.511], [6.399, 1.933, 24.521], [7.323, 10.425, 19.633], [0.591, 8.672, 17.146], [5.46, 9.481, 20.368], [0.676, 10.106, 18.661], [6.119, 3.93, 17.722], [4.766, 7.961, 16.648], [4.047, 7.07, 19.673], [10.208, 5.05, 12.119], [0.002, 7.186, 24.092], [7.872, 8.733, 20.762], [1.473, 7.187, 22.7], [3.957, 8.935, 24.467], [7.84, 8.936, 22.987], [6.674, 8.124, 16.867], [7.408, 6.271, 16.445], [6.724, 7.186, 22.699], [1.148, 8.934, 24.517], [5.771, 7.459, 20.54], [9.206, 8.938, 24.462], [3.955, 5.44, 24.472], [3.113, 5.214, 15.619], [0.404, 1.631, 19.3], [2.597, 5.233, 20.916], [9.112, 10.447, 18.727], [0.069, 3.753, 20.587], [7.167, 4.056, 13.346], [5.209, 10.096, 13.44], [2.466, 2.137, 16.184], [0.913, 3.001, 13.069], [7.186, 0.925, 10.928], [4.595, 5.811, 17.74], [1.814, 7.88, 14.954], [6.954, 8.862, 15.034], [6.448, 9.91, 17.864], [4.039, 9.192, 11.895], [8.23, 2.13, 13.132], [2.974, 4.014, 18.335], [7.478, 1.658, 20.732], [4.452, 0.222, 16.682], [8.033, 3.469, 15.948], [3.537, 5.512, 10.962]]}, "structure_after_r2SCAN": {"cell_angstrom": [10.5, 10.5, 30.0], "elements": "O O Si O O O O Si Si O O Si O O O Si O O Si Si Si O O Si O O O Si O O Si Si O O O O O Si Si O O O Si Si O O Si O O Si O O O O O O O O O Si O Si Si O O O O Si Si O O Si Hf O O O Hf Hf O O O Hf O Hf O Hf Hf O O Hf Hf O O O O Hf O O O O Hf Hf O Hf Hf O O O O O O O O O Hf Hf Hf Hf O O O O O Hf O O Hf O O O O Hf O O O Hf Hf O O O Hf O O O O O O Bi La O O Bi O La La O O Bi O O O La O Bi", "tags": "10001011101011000110110111110011001110110101000100010101111001010000100011221212111121222222212221121212211211221112122212211111111212221122122111111111111111111111", "positions_angstrom": [[9.89, 3.217, 10.113], [0.514, 7.755, 8.274], [7.578, 5.099, 6.312], [5.448, 2.96, 7.667], [9.823, 0.843, 11.42], [6.96, 9.418, 6.095], [0.632, 1.096, 13.981], [9.464, 6.261, 12.947], [2.604, 0.596, 9.712], [1.35, 4.02, 5.728], [1.457, 6.492, 18.091], [0.034, 3.964, 6.712], [1.273, 1.528, 9.699], [5.052, 4.805, 13.844], [3.249, 5.728, 5.958], [6.077, 6.374, 8.566], [7.47, 6.648, 5.739], [9.084, 6.572, 17.954], [10.214, 1.626, 10.056], [3.808, 7.034, 6.722], [6.651, 9.302, 13.546], [8.603, 5.543, 14.158], [5.039, 7.69, 5.894], [6.479, 2.686, 16.772], [2.736, 4.378, 12.703], [7.62, 8.939, 10.249], [8.395, 6.946, 11.914], [9.225, 4.629, 10.63], [6.71, 7.757, 7.999], [0.316, 5.029, 7.904], [6.662, 10.259, 9.944], [0.077, 7.05, 17.44], [4.504, 6.445, 8.097], [2.979, 3.756, 7.799], [0.105, 7.265, 13.354], [2.828, 0.331, 11.286], [9.68, 5.954, 9.784], [4.164, 3.02, 8.624], [8.344, 0.881, 12.135], [-0.036, 0.683, 16.566], [4.05, 3.232, 5.476], [1.868, 6.059, 9.817], [5.555, 2.891, 6.06], [1.17, 0.792, 15.446], [9.461, 0.794, 8.906], [3.743, 1.508, 9.032], [9.966, 0.881, 7.377], [5.172, 9.777, 10.326], [0.534, 10.145, 7.064], [2.902, 4.169, 6.208], [2.411, 9.718, 8.804], [6.247, 6.611, 10.195], [6.595, 4.036, 5.548], [7.692, 4.405, 10.96], [0.008, 2.388, 7.1], [7.138, 1.732, 17.967], [2.146, 9.979, 15.358], [6.26, 8.128, 12.4], [0.062, 6.188, 16.025], [0.559, 6.25, 8.915], [9.084, 4.483, 6.147], [7.188, 7.641, 11.121], [1.488, 8.949, 7.718], [4.405, 3.892, 9.972], [8.576, 0.774, 6.567], [6.12, 1.372, 5.885], [6.996, 5.216, 7.848], [7.029, 0.372, 6.821], [3.526, 5.259, 13.904], [2.605, 8.134, 6.832], [6.599, 0.377, 8.446], [6.583, 7.89, 6.375], [3.434, 0.16, 20.131], [2.316, 8.908, 20.682], [6.072, 5.321, 24.278], [1.153, 0.073, 22.472], [6.634, 3.439, 19.69], [2.264, 8.82, 22.754], [-0.036, 8.246, 19.522], [8.93, 3.571, 22.273], [6.355, 7.123, 18.735], [3.409, 3.478, 19.997], [0.588, 3.874, 14.634], [8.668, 6.965, 19.985], [3.63, 1.823, 24.242], [1.559, 3.85, 16.388], [-0.322, 0.069, 23.859], [3.683, 0.073, 22.278], [8.878, 1.822, 24.233], [2.267, 1.822, 22.762], [7.514, 5.32, 22.75], [8.877, 5.325, 24.229], [6.074, 8.816, 24.278], [2.345, 1.833, 20.688], [0.821, 1.821, 24.286], [4.929, 0.067, 23.863], [3.68, 3.57, 22.278], [2.442, 10.373, 18.398], [3.269, 6.798, 13.447], [6.399, 3.568, 22.471], [1.676, 7.017, 20.031], [4.927, 7.067, 23.856], [8.577, 3.559, 19.044], [4.928, 3.568, 23.864], [7.516, 1.819, 22.756], [7.51, 5.398, 20.618], [4.702, 1.83, 19.574], [1.15, 3.57, 22.472], [5.39, 1.956, 15.896], [5.013, 4.662, 20.0], [8.928, 7.069, 22.267], [6.4, 0.069, 22.468], [10.214, 3.725, 17.138], [-0.186, 5.827, 20.316], [8.715, 5.17, 16.172], [-0.325, 3.57, 23.861], [9.223, 1.993, 17.724], [2.264, 5.322, 22.756], [0.82, 5.323, 24.28], [8.932, 0.074, 22.271], [7.975, 10.066, 13.004], [3.678, 7.068, 22.272], [6.073, 1.817, 24.282], [6.989, 10.46, 19.439], [0.278, 8.58, 16.953], [5.117, 9.444, 20.147], [0.327, 10.014, 18.466], [5.959, 3.878, 17.752], [4.568, 7.907, 16.417], [3.687, 7.032, 19.384], [9.994, 4.925, 12.094], [-0.325, 7.07, 23.853], [7.539, 8.658, 20.559], [1.147, 7.071, 22.461], [3.63, 8.818, 24.228], [7.514, 8.819, 22.748], [6.451, 8.026, 16.752], [7.0, 6.09, 16.346], [6.398, 7.07, 22.461], [0.822, 8.817, 24.278], [5.315, 7.459, 20.35], [8.879, 8.821, 24.224], [3.628, 5.323, 24.234], [2.92, 5.164, 15.454], [0.083, 1.544, 19.044], [2.257, 5.124, 20.673], [8.791, 10.348, 18.579], [-0.189, 3.685, 20.33], [7.0, 3.965, 13.084], [5.239, 10.146, 13.532], [2.172, 1.98, 16.024], [0.765, 2.898, 12.892], [7.218, 0.942, 10.937], [4.407, 5.689, 17.542], [1.659, 7.688, 14.881], [7.014, 8.746, 14.987], [6.144, 9.817, 17.703], [4.024, 9.261, 11.972], [8.383, 2.196, 13.033], [2.794, 3.918, 18.114], [7.246, 1.702, 20.598], [4.142, 0.114, 16.52], [7.821, 3.265, 16.002], [3.53, 5.531, 10.944]]}, "run_times": ["melt and quench of 2 cells with the learned potential PET-MAD, 64 runs (164 atoms): 2,328 to 7,603 s each on 4 vCPUs (AMD EPYC, Intel Xeon).", "r²SCAN relaxation, 128 runs (164 atoms): 131 to 1,027 s each on 16 vCPUs (AMD EPYC, Intel Xeon).", "HSE06 single point, 4 runs (164 atoms): 417 to 1,067 s each on 16 vCPUs (AMD EPYC, Intel Xeon)."]}